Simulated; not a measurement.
{"formula": "Ba6Sr5Mg", "space_group": "Immm", "property": "Bader charges", "method": {"name": "r²SCAN, with Bader's analysis of the density", "program": "our DFT code", "known_error": "In our tests on over 100 crystals, our DFT code's and VASP's mean charges of an element differed by 0.01 e in the median, and by about 0.3 e at most, in perchlorates, where our DFT code's match a calculation with all the electrons."}, "notes": ["Sites are numbered by element in the order of the structure's list, and are given only where an element's atoms differ by 0.05 e or more.", "A Bader charge is not an oxidation state: in a salt it's usually smaller, and in an alloy it also counts how the atoms share the space.", "Our own script averages the atoms' charges, and gives any maximum of the density on a bond between two like atoms of a non-metal or metalloid to those atoms.", "Electrons between the atoms, as in an electride, count as an atom's unless the density has a maximum there."], "caution": "The crystal's structure or ground state is in some doubt; see the notes after the results.", "values": {"mean_charges_e": {"Ba": 0.5, "Sr": -0.29, "Mg": -1.55}, "charges_of_unlike_sites_e": {"Ba1": 0.7, "Ba2": 0.4, "Sr1": -0.62, "Sr2": 0.21, "Sr3": -0.62}, "mean_basin_volumes_Å3": {"Ba": 50.9, "Sr": 64.5, "Mg": 70.4}}, "structure": {"cell": {"a": 6.911, "b": 9.58, "c": 21.082}, "sites": [["Ba", "4g", 0, 0.2749, 0], ["Ba", "8l", 0, 0.2361, 0.3473], ["Sr", "2b", 0, 0.5, 0.5], ["Sr", "4i", 0, 0, 0.1679], ["Sr", "4j", 0.5, 0, 0.3155], ["Mg", "2c", 0.5, 0.5, 0]], "relaxed_in": "r²SCAN", "starting_structure": "a calculated one from the Alexandria database"}, "ground_state": {"method": "r²SCAN", "program": "our DFT code", "energy_above_hull_meV_per_atom": 29, "magnetic_order": "ferromagnetic", "kind_of_order_is_decided_in_this_method": false}, "notes_on_the_results": {"notes": ["The remaining notes are on the crystal's structure and ground state.", "The crystal's relaxation moved far from the starting structure.", "DFT often gives a metal weak moments that the real one lacks, so this one's may not be real."]}, "run_times": {"this_property": ["Our DFT code, r²SCAN single point with Bader charges, 2 runs (12 atoms, 144 k-points, spin-polarised): 4.2 to 9.5 min each on 16 vCPUs (AMD EPYC)."]}}